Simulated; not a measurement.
{"formula": "Sr2TiO4", "space_group": "I4/mmm", "property": "the electronic and static permittivities, Born charges and optical vibrations at Γ", "method": {"name": "the dielectric response, starting from the crystal as relaxed in HSE06+D3", "program": "our DFT code", "run_in": "HSE06+D3", "as_run": ["Our DFT code calculated the response to a field and the vibrations at Γ by perturbation theory in HSE06+D3, for the relaxed crystal."], "by_quantity": ["birefringence: HSE06+D3, of the electrons alone, at long wavelengths; in size", "refractive index: HSE06+D3, of the electrons alone, at long wavelengths"], "in_general": "Perturbation theory gives the electronic permittivity and, except in most magnets, the Born charges. Where it can't take the ground state's functional, another stands in. Harmonic vibrations give the ions' part. Against measurements, r²SCAN's electronic permittivity was typically 5% off (HSE06's 2%), at worst 31% high or 66% low, and the top frequency 3%. Across 120 crystals, r²SCAN's static permittivity was typically 4% off below 20, and 21% above. Our DFT code gives the electrons' response and force constants. A repeat uses VASP. Our own scripts take slopes where runs give only forces or Berry phases, impose symmetry and sum rules, find the modes, and apply Gonze and Lee's formulas."}, "notes": ["Our DFT code calculated the response to a field and the vibrations at Γ by perturbation theory in HSE06+D3, for the relaxed crystal."], "structure": {"cell": {"a": 3.841, "c": 12.425}, "sites": [["Sr", "4e", 0, 0, 0.3541], ["Ti", "2a", 0, 0, 0], ["O", "4c", 0, 0.5, 0], ["O", "4e", 0, 0, 0.1583]], "relaxed_in": "HSE06+D3", "starting_structure": "a measured one from the Crystallography Open Database"}, "values": {"electronic_permittivity": 4.23, "static_permittivity": 41.6, "refractive_index": 2.056, "birefringence": 0.028, "lowest_optical_vibration_at_Γ_in_cm⁻¹": 124, "highest_vibration_at_Γ_without_the_longitudinal_shift_in_cm⁻¹": 594, "highest_vibration_at_Γ_with_the_longitudinal_shift_in_cm⁻¹": 768}, "notes_on_the_results": {"notes": ["Electronic permittivity ε∞, with the ions held: 4.26 in the plane of a and b and 4.15 along c, with a mean of 4.23. Well below the gap and above the vibrations, the mean gives a refractive index of 2.056, and the birefringence is 0.028, with the lower index for a field along c.", "Born charges in e, as means over directions: Sr +2.48, Ti +6.13 (principal values +5.15, +6.62 and +6.62), O1 −2.94 (principal values −5.29, −1.97 and −1.56), O2 −2.60 (principal values −3.71, −2.05 and −2.05).", "Static permittivity, with the ions free and the cell held: 53.6 in the plane of a and b and 17.5 along c, with a mean of 41.6. Of the 37.4 that the ions add to the mean, 21.5 comes from the vibration at 155 cm⁻¹ (kinetic energy 72% O and 28% Sr), 8.88 from that at 211 cm⁻¹ (82% Ti and 10% Sr) and 3.09 from that at 364 cm⁻¹ (54% Ti and 46% O). The polar vibrations' mean frequency, weighted by what each adds and taken over inverse squares, is 178 cm⁻¹.", "Optical vibrations at Γ, without the longitudinal shift, in cm⁻¹: 124 (×2), 155* (×2), 211* (×2), 216, 229*, 254* (×2), 288 (×2), 317, 364*, 509*, 577* (×2), 594. Those marked * are infrared-active. The lowest one's kinetic energy is 100% Sr, and the highest one's 100% O. With the field that a long polar wave brings, the highest frequency in any direction is 768 cm⁻¹, and that vibration's kinetic energy is 81% O and 17% Ti."]}, "run_times": {"this_calculation": ["Our DFT code, HSE06+D3 DFPT Γ-point phonons with their ground state (7 atoms, 147 k-points): 16 min on 16 vCPUs (Intel Xeon).", "Our DFT code, HSE06 single point (7 atoms, 75 k-points): 9 s on 16 vCPUs (Intel Xeon).", "Our DFT code, HSE06 DFPT permittivity and Born charges with their ground state (7 atoms, 75 k-points, 144-point k-mesh for the field's response in a reduced basis, 3×3×3 k-mesh for the exact exchange in that response): 5.8 min on 16 vCPUs (Intel Xeon).", "Together these used 5.9 vCPU-hours."]}}